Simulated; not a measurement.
{"formula": "MgNi11", "space_group": "C2/m", "property": "Bader charges", "method": {"name": "r²SCAN, with Bader's analysis of the density", "program": "our DFT code", "known_error": "In our tests on over 100 crystals, our DFT code's and VASP's mean charges of an element differed by 0.01 e in the median, and by about 0.3 e at most, in perchlorates, where our DFT code's match a calculation with all the electrons."}, "notes": ["Sites are numbered by element in the order of the structure's list, and are given only where an element's atoms differ by 0.05 e or more.", "A Bader charge is not an oxidation state: in a salt it's usually smaller, and in an alloy it also counts how the atoms share the space.", "Our own script averages the atoms' charges, and gives any maximum of the density on a bond between two like atoms of a non-metal or metalloid to those atoms.", "Electrons between the atoms, as in an electride, count as an atom's unless the density has a maximum there.", "The remaining notes are on the crystal's structure and ground state.", "r²SCAN can give a metal moments that are too large, or that the real one lacks, and can choose the wrong order."], "values": {"mean_charges_e": {"Mg": 1.59, "Ni": -0.14}, "charges_of_unlike_sites_e": {"Ni1": -0.26, "Ni2": -0.26, "Ni3": -0.01, "Ni4": -0.14, "Ni5": -0.13}, "mean_basin_volumes_Å3": {"Mg": 4.6, "Ni": 11.4}}, "structure": {"cell": {"a": 8.613, "b": 4.97, "c": 7.457, "beta": 125.21}, "sites": [["Mg", "2a", 0, 0, 0], ["Ni", "2b", 0, 0.5, 0], ["Ni", "4e", 0.25, 0.25, 0], ["Ni", "4i", 0.1687, 0, 0.6711], ["Ni", "4i", 0.3367, 0, 0.3333], ["Ni", "8j", 0.0853, 0.2534, 0.3403]], "relaxed_in": "r²SCAN", "starting_structure": "a calculated one from the Open Quantum Materials Database"}, "ground_state": {"method": "r²SCAN", "program": "our DFT code", "energy_above_hull_meV_per_atom": 43, "magnetic_order": "ferromagnetic"}, "run_times": {"this_property": ["Our DFT code, r²SCAN single point with Bader charges (12 atoms, 675 k-points, spin-polarised): 2.3 min on 16 vCPUs (Intel Xeon)."]}}